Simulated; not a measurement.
{"material": "Hf(0001) on YF₃(111) (β-YF₃ structure)", "family": "metal films on oxides and halides", "design": {"metal": "Hf(0001)", "substrate": "YF3(111)"}, "interface": "Hf(0001) on YF₃(111) (β-YF₃ structure)", "metal_structure": "hcp", "model": "A clean film on a clean face, at 0 K. It is strained to a common cell with at least six of its atoms to a layer, and never to a smaller one or a multiple of that, even where the two lattices match, so it usually meets the face at many different sites. The work of adhesion is the work to part them, or twice the metal's surface energy if that is less. The contact angle follows from it by the Young–Dupré equation.", "method": "r²SCAN+rVV10 with PAW at 450 eV, in the DFT code. The learned potential PET-MAD searched for the face's reconstruction and the film's placing, and DFT relaxed the lowest that it found, with the ceramic's lower half held and the film's outer layers rigid. There is no dipole correction. Each material's crystal and surface energy, and an insulator's band edges, were calculated once beforehand, and aren't among this design's timed runs.", "check_against_measurements": {"summary": "The work of adhesion was compared with published wetting, mostly read at second hand (Harding 1970, Ogino 1973, Li 1992, Gladkikh 2015, and others). Nearly all is of liquid drops, whose works were divided by 0.78, the median ratio of the liquids' measured tensions to the calculated surface energies. On 46 pairs, changes were 0.73 J/m² off, against 0.84 for predicting none, but changes of substrate alone were no better than predicting none, and Fe, Co and Ni on silica came out about 1 J/m² too low. So the least change is supported only for a change of metal. A single contact angle, fitted to all pairs, does better, at 0.60. Pairs that reacted in the laboratory were left out, though some are allowed here, such as Ti on MgO. The angle was not scored, and the height and the barrier are unchecked. Three pairs that were found later, on Y₂O₃ and BaTiO₃, were missed by 0.4 to 0.6 J/m², and leave those figures nearly as they are. Only 16 of the listed crystals were compared, so the rest are unchecked, as are films of Sb, Bi and compounds.", "properties": {"work of adhesion": {"bar": "missed, with an error in a change of 0.73 J/m² where at most 0.45 was allowed, and 73% of signs right where 80% were needed", "least_change_taken_as_resolved": "0.8 J/m²"}}, "failed": {"a work of adhesion's change between two substrates": "an error in a change of 0.68 J/m², against a bar of 0.45 and 0.60 for predicting no change"}}, "warnings": ["To fit the cell, the film is strained by over 7% in one direction, far more than a thick film would hold. The work to part is that strained film's, while the metal's surface energy, which sets the contact angle and caps the work of adhesion, is the unstrained one."], "work_of_adhesion_J_per_m2": 1.28, "work_to_part_J_per_m2": 1.28, "work_to_part_before_sides_relax_J_per_m2": 1.93, "work_to_part_by_PET_MAD_J_per_m2": 1.22, "given_back_as_sides_relax_J_per_m2": {"film": 0.12, "ceramic": 0.53}, "contact_angle_degrees": 114, "metal_surface_energy_J_per_m2": 2.17, "ceramic_surface_energy_mean_of_both_faces_J_per_m2": 0.97, "first_layer_above_highest_ceramic_atom_angstrom": 1.42, "first_layer_to_nearest_ceramic_atom": {"Hf–F": {"least_angstrom": 2.16, "mean_angstrom": 2.45, "film_atoms": 13, "film_atoms_near_the_least": 10, "near_means_within_angstrom": 0.35}, "Hf–Y": {"least_angstrom": 3.19, "mean_angstrom": 3.52, "film_atoms": 13, "film_atoms_near_the_least": 8, "near_means_within_angstrom": 0.35}}, "in_the_top_angstrom_of_a_cell_of_the_bare_face": "4 F", "area_angstrom2": 119.0, "film_principal_strains": [0.0872, -0.0417], "angle_as_laid_between_film_shortest_in_plane_bond_and_face_shortest_repeat_degrees": 10.0, "k_mesh": [3, 2, 1], "electron_barrier_with_HSE06_edges_eV": 2.87, "ceramic_HSE06_gap_on_its_mesh_eV": 10.32, "barrier_range_over_the_middle_atoms_eV": 0.69, "barrier_definition": "The bulk's HSE06 conduction edge, lined up on the electrostatic potential at the slab's middle atoms, less the slab's r²SCAN+rVV10 Fermi level. The range is the span of those atoms' line-ups. That span is between single sites of a thin, relaxed slab, and isn't the mean's error. In 173 test designs the innermost atoms alone moved the mean by at most about 0.25 eV.", "bulk_HSE06_and_r2SCAN_edges_seconds_on_16_CPUs": 31, "crystals": ["YF₃ is indexed in Pnma, with a = 6.364 Å, b = 6.838 Å, c = 4.347 Å, as DFT relaxed it. It started from the Crystallography Open Database's entry 4124705, which PET-MAD relaxed first."], "structure_relaxed_by_PET_MAD": {"cell_angstrom": [[2.452, 7.723, 0.0], [-12.963, 7.723, 0.0], [0.0, 0.0, 29.628]], "elements": ["F", "F", "F", "F", "F", "F", "F", "F", "Y", "Y", "F", "F", "F", "F", "Y", "Y", "Y", "Y", "F", "F", "F", "F", "Y", "Y", "F", "F", "F", "F", "F", "F", "F", "F", "F", "F", "F", "F", "F", "F", "F", "F", "Y", "Y", "F", "F", "F", "F", "Y", "Y", "Y", "Y", "F", "F", "F", "F", "Y", "Y", "F", "F", "F", "F", "F", "F", "F", "F", "F", "F", "F", "F", "F", "F", "F", "F", "Y", "Y", "F", "F", "F", "F", "Y", "Y", "Y", "Y", "F", "F", "F", "F", "Y", "Y", "F", "F", "F", "F", "F", "F", "F", "F", "Hf", "Hf", "Hf", "Hf", "Hf", "Hf", "Hf", "Hf", "Hf", "Hf", "Hf", "Hf", "Hf", "Hf", "Hf", "Hf", "Hf", "Hf", "Hf", "Hf", "Hf", "Hf", "Hf", "Hf", "Hf", "Hf", "Hf", "Hf", "Hf", "Hf", "Hf", "Hf", "Hf", "Hf", "Hf", "Hf", "Hf", "Hf", "Hf", "Hf", "Hf", "Hf", "Hf", "Hf", "Hf", "Hf", "Hf", "Hf", "Hf", "Hf", "Hf", "Hf"], "positions_angstrom": [[-0.987, 6.795, 5.5], [-8.694, 6.795, 5.5], [-4.202, 9.052, 5.818], [-11.909, 9.052, 5.818], [-0.97, 3.662, 6.091], [-6.226, 11.386, 6.091], [-3.184, 5.338, 6.112], [-8.44, 13.062, 6.112], [-2.946, 7.451, 6.529], [-10.653, 7.451, 6.529], [-5.092, 3.462, 6.693], [-10.348, 11.185, 6.693], [-1.115, 8.984, 6.56], [-8.822, 8.984, 6.56], [0.453, 7.324, 7.004], [-7.254, 7.324, 7.004], [-2.931, 3.373, 7.166], [-8.186, 11.096, 7.166], [-1.232, 1.601, 7.388], [-6.487, 9.324, 7.388], [-5.026, 6.955, 7.369], [-10.282, 14.678, 7.369], [0.62, 2.959, 7.475], [-4.636, 10.682, 7.475], [0.86, 5.274, 7.773], [-6.847, 5.274, 7.773], [-1.487, 6.739, 8.098], [-9.194, 6.739, 8.098], [-3.244, 8.944, 8.188], [-10.951, 8.944, 8.188], [-1.248, 3.982, 8.595], [-6.503, 11.705, 8.595], [-3.598, 4.926, 8.676], [-8.853, 12.649, 8.676], [0.817, 7.484, 9.17], [-6.89, 7.484, 9.17], [-3.288, 2.166, 9.217], [-8.543, 9.89, 9.217], [-5.745, 3.548, 9.325], [-11.0, 11.272, 9.325], [-5.464, 5.787, 9.659], [-10.72, 13.51, 9.659], [0.08, 1.859, 9.786], [-5.176, 9.582, 9.786], [-3.614, 7.111, 9.885], [-11.321, 7.111, 9.885], [-1.919, 5.578, 10.058], [-7.174, 13.301, 10.058], [-2.983, 9.306, 10.363], [-10.692, 9.294, 10.368], [-1.306, 7.756, 10.629], [-9.011, 7.725, 10.696], [0.304, 5.244, 10.725], [-7.418, 5.253, 10.781], [-1.877, 1.394, 10.746], [-7.118, 9.076, 10.779], [-1.622, 3.601, 11.22], [-6.88, 11.281, 11.181], [-3.978, 4.971, 11.253], [-9.252, 12.669, 11.283], [2.0, 7.395, 11.314], [-5.724, 7.317, 11.377], [-1.267, 10.007, 11.833], [-8.975, 9.922, 11.902], [-3.56, 10.955, 12.009], [-11.292, 10.876, 11.967], [-1.57, 5.858, 12.303], [-9.422, 5.753, 12.329], [-3.414, 8.318, 12.384], [-11.173, 8.229, 12.484], [-0.52, 1.975, 12.797], [-5.771, 9.617, 12.714], [-0.135, 4.2, 12.836], [-5.445, 11.833, 12.853], [0.129, 8.001, 12.832], [-7.542, 7.862, 12.999], [1.749, 5.466, 13.015], [-6.011, 5.434, 13.283], [-4.216, 3.99, 13.274], [-9.574, 11.618, 13.327], [2.229, 7.593, 13.521], [-5.367, 7.588, 13.623], [-3.645, 6.151, 13.648], [-9.002, 13.859, 13.981], [-2.04, 3.998, 14.153], [-7.514, 11.285, 14.122], [-1.802, 7.54, 13.771], [-9.512, 7.443, 13.783], [-1.558, 9.744, 14.354], [-9.618, 9.567, 14.433], [-4.221, 11.082, 14.644], [-11.733, 11.226, 14.568], [-0.264, 5.942, 14.484], [-8.35, 5.583, 14.529], [-3.663, 8.459, 14.891], [-11.854, 8.387, 15.203], [-11.201, 11.654, 16.626], [-12.95, 14.56, 16.582], [-16.135, 15.054, 16.847], [-10.992, 16.87, 16.701], [-14.099, 17.362, 16.53], [-17.645, 17.926, 16.543], [-21.002, 18.789, 16.497], [-12.672, 19.921, 16.456], [-15.723, 20.58, 16.738], [-19.202, 21.285, 16.642], [-9.309, 13.899, 16.591], [-17.249, 23.472, 16.873], [-20.405, 24.09, 16.76], [-9.444, 12.027, 19.055], [-10.952, 14.9, 18.994], [-14.243, 15.578, 19.132], [-9.103, 17.415, 19.019], [-12.409, 17.962, 19.077], [-15.78, 18.491, 18.919], [-19.083, 19.107, 18.971], [-13.015, 12.609, 18.943], [-13.806, 20.86, 19.12], [-17.204, 21.491, 19.13], [-20.587, 22.178, 19.129], [-17.732, 16.178, 19.091], [-18.661, 24.567, 19.146], [-11.429, 11.566, 21.615], [-12.858, 14.536, 21.615], [-16.226, 15.13, 21.615], [-10.917, 16.912, 21.615], [-14.286, 17.507, 21.615], [-17.654, 18.101, 21.615], [-21.023, 18.695, 21.615], [-12.346, 19.883, 21.615], [-15.714, 20.477, 21.615], [-19.083, 21.071, 21.615], [-9.489, 13.942, 21.615], [-17.143, 23.448, 21.615], [-20.512, 24.042, 21.615], [-9.66, 12.16, 24.128], [-11.088, 15.13, 24.128], [-14.457, 15.724, 24.128], [-9.148, 17.507, 24.128], [-12.516, 18.101, 24.128], [-15.885, 18.695, 24.128], [-19.254, 19.289, 24.128], [-13.028, 12.754, 24.128], [-13.945, 21.071, 24.128], [-17.314, 21.665, 24.128], [-20.682, 22.259, 24.128], [-17.825, 16.318, 24.128], [-18.742, 24.636, 24.128]]}, "structure_relaxed_by_DFT": {"cell_angstrom": [[2.452, 7.723, 0.0], [-12.963, 7.723, 0.0], [0.0, 0.0, 29.628]], "elements": ["F", "F", "F", "F", "F", "F", "F", "F", "Y", "Y", "F", "F", "F", "F", "Y", "Y", "Y", "Y", "F", "F", "F", "F", "Y", "Y", "F", "F", "F", "F", "F", "F", "F", "F", "F", "F", "F", "F", "F", "F", "F", "F", "Y", "Y", "F", "F", "F", "F", "Y", "Y", "Y", "Y", "F", "F", "F", "F", "Y", "Y", "F", "F", "F", "F", "F", "F", "F", "F", "F", "F", "F", "F", "F", "F", "F", "F", "Y", "Y", "F", "F", "F", "F", "Y", "Y", "Y", "Y", "F", "F", "F", "F", "Y", "Y", "F", "F", "F", "F", "F", "F", "F", "F", "Hf", "Hf", "Hf", "Hf", "Hf", "Hf", "Hf", "Hf", "Hf", "Hf", "Hf", "Hf", "Hf", "Hf", "Hf", "Hf", "Hf", "Hf", "Hf", "Hf", "Hf", "Hf", "Hf", "Hf", "Hf", "Hf", "Hf", "Hf", "Hf", "Hf", "Hf", "Hf", "Hf", "Hf", "Hf", "Hf", "Hf", "Hf", "Hf", "Hf", "Hf", "Hf", "Hf", "Hf", "Hf", "Hf", "Hf", "Hf", "Hf", "Hf", "Hf", "Hf"], "positions_angstrom": [[-0.987, 6.795, 5.5], [-8.694, 6.795, 5.5], [-4.202, 9.052, 5.818], [-11.909, 9.052, 5.818], [-0.97, 3.662, 6.091], [-6.226, 11.386, 6.091], [-3.184, 5.338, 6.112], [-8.44, 13.062, 6.112], [-2.946, 7.451, 6.529], [-10.653, 7.451, 6.529], [-5.092, 3.462, 6.693], [-10.348, 11.185, 6.693], [-1.115, 8.984, 6.56], [-8.822, 8.984, 6.56], [0.453, 7.324, 7.004], [-7.254, 7.324, 7.004], [-2.931, 3.373, 7.166], [-8.186, 11.096, 7.166], [-1.232, 1.601, 7.388], [-6.487, 9.324, 7.388], [-5.026, 6.955, 7.369], [-10.282, 14.678, 7.369], [0.62, 2.959, 7.475], [-4.636, 10.682, 7.475], [0.86, 5.274, 7.773], [-6.847, 5.274, 7.773], [-1.487, 6.739, 8.098], [-9.194, 6.739, 8.098], [-3.244, 8.944, 8.188], [-10.951, 8.944, 8.188], [-1.248, 3.982, 8.595], [-6.503, 11.705, 8.595], [-3.598, 4.926, 8.676], [-8.853, 12.649, 8.676], [0.817, 7.484, 9.17], [-6.89, 7.484, 9.17], [-3.288, 2.166, 9.217], [-8.543, 9.89, 9.217], [-5.745, 3.548, 9.325], [-11.0, 11.272, 9.325], [-5.464, 5.787, 9.659], [-10.72, 13.51, 9.659], [0.08, 1.859, 9.786], [-5.176, 9.582, 9.786], [-3.614, 7.111, 9.885], [-11.321, 7.111, 9.885], [-1.919, 5.578, 10.058], [-7.174, 13.301, 10.058], [-2.976, 9.313, 10.393], [-10.696, 9.295, 10.398], [-1.312, 7.756, 10.58], [-9.015, 7.736, 10.633], [0.293, 5.253, 10.653], [-7.426, 5.257, 10.69], [-1.881, 1.368, 10.788], [-7.123, 9.074, 10.814], [-1.61, 3.59, 11.146], [-6.882, 11.291, 11.144], [-3.99, 4.948, 11.213], [-9.265, 12.677, 11.254], [2.018, 7.37, 11.286], [-5.706, 7.342, 11.32], [-1.259, 10.012, 11.806], [-9.009, 9.912, 11.907], [-3.58, 10.945, 11.97], [-11.326, 10.888, 11.916], [-1.58, 5.831, 12.247], [-9.368, 5.782, 12.275], [-3.39, 8.338, 12.371], [-11.156, 8.274, 12.45], [-0.557, 1.922, 12.685], [-5.739, 9.632, 12.631], [-0.182, 4.161, 12.826], [-5.443, 11.837, 12.865], [0.102, 7.897, 12.76], [-7.55, 7.9, 12.892], [1.668, 5.465, 12.983], [-6.056, 5.484, 13.116], [-4.278, 3.989, 13.314], [-9.647, 11.649, 13.35], [2.2, 7.57, 13.539], [-5.386, 7.616, 13.601], [-3.67, 6.171, 13.57], [-8.987, 13.863, 13.893], [-2.083, 3.878, 14.04], [-7.511, 11.314, 13.927], [-1.809, 7.484, 13.764], [-9.5, 7.467, 13.744], [-1.607, 9.684, 14.286], [-9.505, 9.628, 14.578], [-3.989, 11.247, 14.635], [-11.771, 11.142, 14.488], [-0.417, 5.783, 14.49], [-8.316, 5.608, 14.48], [-3.714, 8.531, 14.916], [-11.808, 8.396, 15.134], [-11.324, 11.677, 16.602], [-12.813, 14.502, 16.534], [-16.344, 15.014, 16.761], [-10.93, 16.819, 16.616], [-14.092, 17.346, 16.402], [-17.699, 17.864, 16.476], [-20.842, 18.521, 16.248], [-12.621, 19.922, 16.413], [-15.726, 20.385, 16.625], [-19.255, 21.206, 16.59], [-9.298, 13.722, 16.471], [-17.203, 23.305, 16.73], [-20.524, 24.034, 16.689], [-9.374, 11.871, 18.86], [-10.902, 14.78, 18.86], [-14.356, 15.53, 18.941], [-9.166, 17.391, 18.942], [-12.488, 17.913, 18.911], [-15.806, 18.349, 18.785], [-19.196, 19.063, 18.834], [-13.107, 12.571, 18.842], [-13.879, 20.771, 19.004], [-17.232, 21.367, 18.967], [-20.657, 22.121, 19.026], [-17.849, 16.122, 19.007], [-18.656, 24.47, 18.954], [-11.463, 11.546, 21.466], [-12.892, 14.517, 21.466], [-16.26, 15.111, 21.466], [-10.952, 16.893, 21.466], [-14.32, 17.487, 21.466], [-17.689, 18.081, 21.466], [-21.057, 18.675, 21.466], [-12.38, 19.864, 21.466], [-15.749, 20.458, 21.466], [-19.117, 21.052, 21.466], [-9.523, 13.923, 21.466], [-17.177, 23.428, 21.466], [-20.546, 24.022, 21.466], [-9.694, 12.14, 23.98], [-11.122, 15.111, 23.98], [-14.491, 15.705, 23.98], [-9.182, 17.487, 23.98], [-12.551, 18.081, 23.98], [-15.919, 18.675, 23.98], [-19.288, 19.27, 23.98], [-13.062, 12.734, 23.98], [-13.979, 21.052, 23.98], [-17.348, 21.646, 23.98], [-20.716, 22.24, 23.98], [-17.859, 16.299, 23.98], [-18.776, 24.616, 23.98]]}, "run_times": ["search of a film's placings with PET-MAD (148 atoms): 242 s on 16 vCPUs (AMD EPYC).", "r²SCAN+rVV10 relaxation of a slab, 5 runs (52 to 148 atoms): 71 to 1,470 s each on 16 vCPUs (AMD EPYC, Intel Xeon).", "r²SCAN+rVV10 levels of a slab (148 atoms): 212 s on 16 vCPUs (AMD EPYC)."]}